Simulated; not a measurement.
{"formula": "YTeO3(NO3)", "space_group": "Cmce", "property": "band gap", "method": {"name": "HSE06, without phonons or spin–orbit coupling, but for the values that name the coupling", "program": "dft", "known_error": "In our tests on crystals other than halides to which it gave 4 to 6 eV, HSE06 missed 14 measured band gaps by 0.4 eV on average, nearly always too narrow, and 28 edges of absorption by as much, either way."}, "notes": ["The change that spin–orbit coupling makes to the gap is from HSE06 made self-consistent with it.", "Coordinates of k are in the reciprocal axes of the conventional cell."], "structure": {"cell": {"a": 7.671, "b": 15.312, "c": 8.726}, "sites": [["Y", "8f", 0, 0.227, 0.0066], ["N", "8f", 0, 0.1015, 0.2616], ["Te", "8e", 0.25, 0.3952, 0.25], ["O", "8f", 0, 0.053, 0.3714], ["O", "8f", 0, 0.0761, 0.1249], ["O", "8f", 0, 0.1335, 0.8044], ["O", "8f", 0, 0.1859, 0.2783], ["O", "16g", 0.219, 0.1817, 0.5819]], "relaxed_in": "r²SCAN+rVV10", "starting_structure": "a calculated one from the Open Quantum Materials Database"}, "values": {"band_gap_eV": 4.21, "gap_type": "direct", "valence_top_at": "zone-boundary point k = (0, 1, 0)", "conduction_bottom_at": "zone-boundary point k = (0, 1, 0)", "least_direct_gap_eV": 4.21, "band_gap_with_spin_orbit_eV": 4.21, "least_direct_gap_with_spin_orbit_eV": 4.21}, "ground_state": {"method": "r²SCAN+rVV10", "program": "dft", "energy_above_hull_meV_per_atom": 20, "band_gap_eV": 3.14, "band_gap_with_spin_orbit_eV": 3.14, "magnetic_order": "none"}, "run_times": {"this_property": ["HSE06 single point with band energies (36 atoms, 3×3×3 k-mesh, bands at 5 k-points): 69 s on 16 vCPUs (Intel Xeon).", "HSE06 single point (36 atoms, 12 k-points): 18 s on 16 vCPUs (AMD EPYC).", "HSE06+SOC single point (36 atoms, 12 k-points): 84 s on 32 vCPUs (AMD EPYC).", "Together these used 68 vCPU-minutes."]}}